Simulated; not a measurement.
{"what": "The passage of one H₂O molecule from the gas through graphene with a 16-atom hole (four rings, fused as in pyrene) whose 10 rim atoms are replaced by O.", "series": ["Gases through graphene with a 16-atom hole (four rings, fused as in pyrene) whose 10 rim atoms are replaced by O (the gas changes)", "H₂O through openings in graphene (the opening changes)"], "method": "Plane-wave PAW DFT in VASP 6.6.1, with Gaussian smearing of 0.05 eV, and a correction of the energy for the cell's dipole. Structures, and every value that names no other method, are from r²SCAN+rVV10 on a shifted 2×2 k-mesh, at its own lattice constant. Structures, paths and vibrations are on quicker settings (450 eV, coarser grids and softer datasets), and the values under energies are single points at 500 eV. At each minimum and top the next lower total moment was tried too. So was the next higher, if the free guest and the empty sheet have that much, if moments were opposed, or if the gap for turning a spin was under 1.2 eV. Where a low-lying state had two or more unpaired electrons on separate atoms, one start with those opposed was tried as well. The values of HSE06+D3(BJ), rev-vdW-DF2, RPBE+D3(0) are single points at those structures, from r²SCAN+rVV10's lowest spin state and any of another total within 0.4 eV, and not their own minima or saddles. D3 is added by the library dftd3, with no three-body term. Each value under energies includes the change that r²SCAN+rVV10 gave on a shifted 4×4 k-mesh. The periodic cell is neutral, with one guest, and the sheet free-standing, with no substrate or field. Spin is collinear, with no spin–orbit coupling. Energies are static, with no zero-point or thermal terms, except where they say so.", "search": "The learned potential PET-MAD-S 1.6 proposed the structures. It relaxed the gas from 36 random places and turns within the sheet, each at a fixed height and within 4.1 Å of the defect's middle, and from ten above it. From 4 of the lowest of those in which the gas and the sheet stayed whole, it pulled the gas out to both sides, which gave 4 whole ways through. r²SCAN+rVV10 followed the lowest 2 unlike ones from end to end, by our own optimiser: each image was relaxed across the path, with a spring to its proposed place, and the saddles of any highest humps were then converged with no spring. A saddle's order was tested only in the gas's own vibrations. For its well, r²SCAN+rVV10 also relaxed the gas from just over that middle, in two turns. Minima were relaxed in r²SCAN+rVV10 with every atom free and the cell fixed. No way was tried on which the gas comes out in pieces or changes atoms with the sheet, and reactions weren't searched for, so a lower route or minimum may exist.", "lab_check": "This kind missed four of its five marks against measurements, in r²SCAN+rVV10, one of them only for want of two rates. The barriers out of bilayer silica's cage for Ar, Kr and Xe are 1% under, 11% over and 22% over those that we infer from release temperatures on Ru (Zhong et al., Adv. Funct. Mater. 29, 1806583), so their rise from Ar to Xe is 57% too steep. Ten wells on graphene are 19% deeper in all than values scaled from graphite's, and neon's twice as deep. Three wells' heights are within 4%. Of twelve measured limits on rates through perfect sheets, ten are met, and for two we have no rate. We found no measured barrier for a known vacancy, boundary or hole, so those are unchecked.", "known_errors": "The search can miss a lower path or minimum. Eight random cases were searched again, harder and from another seed: seven gave the same within 2 meV, and one a top 16% higher. In cells 1.8 times as large, three cases on graphene and h-BN had tops and wells within 7%. The other functionals are at the main one's lattice constant, so part of their spread is strain. In graphene and h-BN, RPBE gains about 0.8 eV for each Å by which the sheet's bonds lengthen in all, which can be most of a low barrier, and rev-vdW-DF2 a third of that. On the chalcogenides that turns the relaxations' noise into up to 0.01 eV, or all of helium's well. ", "definitions": "Energies count from the free, relaxed gas and the empty sheet, unless they say otherwise. The path runs from above the sheet to below it. A height is that of the gas's centre of mass over the sheet's middle plane, as that lies about the opening. A well is a minimum in which the gas is whole, and none of its atoms lies within 1.2 times their covalent radii's sum of one of the sheet's. A minimum that fails that test counts as bonded, but for a noble gas's. The energy that is simply called the well's is that of the lowest before the path's first hump, or where the faces are alike, of any deeper one after its last, whose mirror image would come first. One within the opening is any between the first and last humps, and can lie outside the sheet. The contacts are the shortest, and the tightest for the atoms' covalent radii, and needn't be whole shells. An element's widening is the mean move, away from the gas and within the sheet's plane, of its atom that is nearest to the gas and any up to 0.3 Å further. A tilt is the angle of the line from its O to the mean of its H from the upward normal.", "empty_sheet": {"cell": "C102O10", "lattice_constant_A": 2.456, "faces_are_alike": true, "widest_straight_channel_radius_to_the_nuclei_A": 3.94, "buckling_A": 0.0, "cell_moment_muB": 0, "about": "This is the lowest form that was found from starts near the plain cut. One whose atoms have hopped to other sites could be lower.", "largest_move_as_the_opening_relaxed_A": 0.09}, "free_gas": {"bonds_A": ["O–H 0.964", "O–H 0.964"], "moment_muB": 0}, "energies": {"well_over_the_free_gas_eV": {"r²SCAN+rVV10": -0.212, "HSE06+D3(BJ)": -0.19, "rev-vdW-DF2": -0.182, "RPBE+D3(0)": -0.199}}, "well": {"height_A": -0.25, "from_the_axis_A": 1.66, "tilt_degrees": 80, "own_bonds_A": ["O–H 0.965", "O–H 0.965"], "closest_contacts_A": ["H to O 2.18", "H to O 2.18"], "bader_charge_e": -0.01, "largest_move_of_a_sheet_atom_A": 0.01, "cell_moment_muB": 0}, "structures": {"about": "Cartesian positions in Å, from r²SCAN+rVV10, of the guest and then of 30 of the sheet's atoms about its way.", "cell": [[19.648, 0.0, 0.0], [-9.824, 17.016, 0.0], [0.0, 0.0, 14.0]], "empty": ["C -3.02 4.57 0.00", "O -1.75 3.91 0.00", "C -3.05 6.00 0.00", "O 1.75 -3.91 0.00", "C 3.02 -4.57 0.00", "C -0.61 4.66 0.00", "O 0.53 3.90 0.00", "C -0.61 6.02 0.00", "O 4.25 -2.45 0.00", "O 4.26 0.44 0.00", "C 5.47 -0.33 0.00", "O 3.11 2.41 0.00", "C 4.34 1.80 0.00", "C 1.81 4.55 0.00", "C 3.03 3.84 0.00", "C 1.84 5.99 0.00", "C -6.72 -0.36 0.00", "C -4.27 -4.59 0.00", "C -5.52 -2.48 0.00", "C -5.47 0.33 0.00", "O -4.26 -0.44 0.00", "C -5.45 1.74 0.00", "C -3.03 -3.84 0.00", "C -1.81 -4.55 0.00", "C -4.34 -1.80 0.00", "O -3.11 -2.41 0.00", "O -4.25 2.45 0.00", "C -4.23 3.85 0.00", "O -0.53 -3.90 0.00", "C 0.61 -4.66 0.00"], "well": ["O -1.38 0.80 -0.26", "H -1.50 1.75 -0.15", "H -2.26 0.43 -0.15", "C -3.02 4.57 0.00", "O -1.75 3.91 0.00", "C -3.05 6.00 0.00", "O 1.75 -3.91 0.00", "C 3.02 -4.57 0.00", "C -0.60 4.66 0.00", "O 0.53 3.90 0.00", "C -0.61 6.02 0.00", "O 4.25 -2.45 0.00", "O 4.26 0.44 0.00", "C 5.47 -0.33 0.00", "O 3.11 2.41 0.00", "C 4.34 1.80 0.00", "C 1.81 4.55 0.00", "C 3.03 3.84 0.00", "C 1.84 5.99 0.00", "C -6.73 -0.36 0.00", "C -4.27 -4.59 0.00", "C -5.52 -2.48 0.00", "C -5.47 0.33 0.00", "O -4.26 -0.44 0.00", "C -5.45 1.74 0.00", "C -3.03 -3.84 0.00", "C -1.81 -4.55 0.00", "C -4.34 -1.81 0.00", "O -3.11 -2.41 0.00", "O -4.25 2.45 0.01", "C -4.23 3.85 0.00", "O -0.53 -3.90 0.00", "C 0.61 -4.66 0.00"]}, "run_times": ["r²SCAN+rVV10 relaxations of the perfect sheet's unit in VASP, at eight lattice constants (2 atoms): 292 s on 8 vCPUs (AMD EPYC).", "starting structures, relaxed by the learned potential PET-MAD-S 1.6, 2 runs (112 atoms): 82 to 288 s each on 4 vCPUs (AMD EPYC).", "r²SCAN+rVV10 relaxation in VASP, with any trials of other spin states, 7 runs (112 to 115 atoms): 5,714 to 24,200 s each on 16 vCPUs (AMD EPYC).", "r²SCAN+rVV10 relaxation in VASP, with any trials of other spin states (3 atoms): 185 s on 8 vCPUs (AMD EPYC).", "a search for resting places and paths, by the learned potential PET-MAD-S 1.6 (115 atoms): 2,479 s on 8 vCPUs (AMD EPYC).", "r²SCAN+rVV10 relaxation of one image across its path, in VASP, 117 runs (115 atoms): 990 to 6,069 s each on 16 vCPUs (AMD EPYC, Intel Xeon).", "r²SCAN+rVV10 search for a saddle in VASP, which didn't settle, 5 runs (115 atoms): 8,486 to 24,355 s each on 16 vCPUs (AMD EPYC).", "single points in VASP, with any trials of other spin states, by r²SCAN+rVV10, rev-vdW-DF2, RPBE+D3(0), 2 runs (112 to 115 atoms): 15,725 to 18,256 s each on 16 vCPUs (AMD EPYC, Intel Xeon).", "single points in VASP, with any trials of other spin states, by r²SCAN+rVV10, HSE06+D3(BJ), 2 runs (112 to 115 atoms): 8,677 to 12,376 s each on 32 vCPUs (AMD EPYC).", "the guest's vibrations by finite differences, in r²SCAN+rVV10, in VASP (3 atoms): 719 s on 8 vCPUs (AMD EPYC).", "single points in VASP, with any trials of other spin states, by r²SCAN+rVV10, rev-vdW-DF2, RPBE+D3(0) (3 atoms): 373 s on 8 vCPUs (Intel Xeon).", "single points in VASP, with any trials of other spin states, by r²SCAN+rVV10, HSE06+D3(BJ) (3 atoms): 269 s on 8 vCPUs (Intel Xeon).", "single points in VASP, with any trials of other spin states, by r²SCAN+rVV10 (3 atoms): 125 s on 8 vCPUs (AMD EPYC)."]}